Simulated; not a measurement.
{"formula": "Ga3AlO6", "space_group": "P-1", "property": "point defect", "of": {"defect": "F on O's site", "site": ["O", "2i", 0.2335, 0.3286, 0.3884]}, "method": {"name": "r²SCAN supercell at one k-point, searched from several starting structures in PBEsol, corrected for its size, and set against HSE06's band edges", "program": "VASP 6.6.1, with our DFT code for the band edges and the permittivity, and pydefect 0.10.1 for the correction", "known_error": "Twenty donors' levels were 0.15 eV from measured ones on average, but the seven deeper than 0.1 eV were 0.4 off and the worst 1.4; formation energies were 0.5 eV off for Schottky and Frenkel pairs, nearly all in halides, and a like calculation of neutral oxygen vacancies was 0.8 eV off."}, "notes": ["The remaining notes are on the crystal's structure and ground state.", "The gap in r²SCAN is typically 20 to 30% too narrow, by our tests."], "caution": "Some of these results are doubtful; see the notes after them.", "values": {"host_band_gap_eV": 4.63, "stable_charges": [1, 0], "further_charges_may_be_stable": true, "transition_levels": [{"charges": "+1/0", "above_valence_band_eV": null, "below_conduction_band_eV": null}], "formation_energy_with_fermi_level_at_valence_band_top_eV": {"+1": -2.65, "0": null, "-1": 6.89}, "formation_energy_with_fermi_level_in_mid_gap_eV": -0.34, "growth_for_these_energies": {"favours_the_defect": "most", "chemical_potentials_from_elements_at_0_K_eV": {"F": -4.08, "O": -3.36}, "in_equilibrium_with": ["solid AlF₃ from the Materials Project", "solid GaO from our own calculations"]}, "unpaired_electrons": {"+1": 0, "0": 1}}, "structure": {"cell": {"a": 6.001, "b": 6.244, "c": 6.498, "alpha": 71.31, "beta": 62.51, "gamma": 76.06}, "sites": [["Ga", "2i", 0.0764, 0.3186, 0.1892], ["Ga", "2i", 0.1054, 0.1787, 0.7049], ["Ga", "2i", 0.401, 0.8149, 0.2957], ["Al", "2i", 0.4206, 0.6808, 0.8207], ["O", "2i", 0.0618, 0.6551, 0.0613], ["O", "2i", 0.1294, 0.9929, 0.248], ["O", "2i", 0.2335, 0.3286, 0.3884], ["O", "2i", 0.2851, 0.6709, 0.6145], ["O", "2i", 0.3706, 0.998, 0.7633], ["O", "2i", 0.4497, 0.352, 0.9365]], "relaxed_in": "r²SCAN", "starting_structure": "an ordered model of a disordered alloy, made by putting other elements into a structure from the Materials Project or the Crystallography Open Database and relaxing it with the learned potential PET-OMat"}, "ground_state": {"method": "r²SCAN", "program": "our DFT code", "energy_above_hull_meV_per_atom": 3, "magnetic_order": "none"}, "notes_on_the_results": {"notes": ["Charges from +1 to −1 were calculated, in a supercell of 100 atoms whose images lie 10.4 Å apart. There, at one mean-value k-point, away from Γ, VASP relaxed eleven defect structures with PBEsol, and then, with r²SCAN, the best at each charge that the defect held. A relaxation stops, often at its first step in the second functional, once it is predicted to gain under 4 meV more in the first or 8 meV in the second, and that gain is counted. One that runs out of steps may have up to 50 meV left. The size correction (after Kumagai and Oba) uses a static permittivity of 9.2 to 11.9 by axis. Of three sites it is on the one that is lowest at a charge of +1, by 0.31 and 0.37 eV in PBEsol. Its other charges were started only there, and on another site its levels may differ. Of the six sites that O has, only three were calculated.", "Aligned by the mean electrostatic potential, HSE06's valence-band top lies 0.87 eV below r²SCAN's, and its conduction-band bottom 0.30 eV above r²SCAN's, whose gap is 3.46 eV with the supercell's settings. Unless it is said below, a deep level stays put while those edges move, so its depth changes by that edge's shift.", "It isn't known whether the defect can turn negative.", "At a charge of +1, it has 2 Ga at 1.96 to 2.19 Å and 1 Al at 2.04 Å, where O had 2 Ga at 1.83 to 1.94 Å and 1 Al at 1.88 Å. At a charge of 0 the defect has the localised electron. 38% of its orbital is on one Ga, with 26% in all on three O and 7% on one F nearby. The Ga's 3 bonds to O, of 1.79 to 1.82 Å, lengthen by 0.08 Å, and its bond to F, of 1.96 Å, lengthens by 0.20 Å.", "At a charge of −1 it or the atoms near it can rearrange, but the best such structure that was found misses being stable by 0.33 eV where it comes nearest: it has 1 Al at 1.83 Å and 1 Ga at 2.10 Å, where O had 2 Ga at 1.83 to 1.94 Å and 1 Al at 1.88 Å (of which 1 Ga is now 2.57 Å away), and lies 1.0 Å off the site.", "These energies put the crystal 3 meV per atom above its competing phases of other formulas, which is within the functional's error, so it is taken as level with them, which narrows the chemical potentials' range or fixes them.", "At a charge of −1 the extra electrons spread widely from each of the search's usual starting structures that settled in PBEsol, whose conduction band lies too low. So four distorted starting structures were relaxed again at a k-point where that band lies 1.01 eV higher. The lowest structure that kept those electrons localised was relaxed in r²SCAN at the usual k-point, and kept them there too.", "These further numbers aren't settled. The distortion that traps the electron costs 1.29 eV, so that its light would peak at 3.28 eV.", "At a charge of 0 the electron is loosely trapped. In our tests such ones came out up to 1.1 eV deeper than in HSE06, so that charge's energy and levels aren't settled.", "These numbers aren't settled, and are only for information. With the Fermi level at the valence-band top, the formation energy came out at 1.92 eV at a charge of 0. A localised carrier's energy is from an orbital of the distorted cell without it, and moves with its band edge from r²SCAN to HSE06. Counted from the valence-band top, the runs put the level (+1/0) at 4.58 eV.", "F₂ and O₂ are taken as no richer than at 1000 K and 1 bar, and all else is at 0 K. With the Fermi level less than 2.65 eV above the valence-band top its energy is below zero, so it would form until it had pushed the Fermi level back.", "Only the nearest neighbours are listed, so longer bonds may be left out. HSE06 often makes so wide a gap too narrow, by a few tenths of an eV or, in the widest, by over 2 eV, so levels may lie further from one edge or both than is given, and one just inside the true gap may be missed. The edges' error also passes into the formation energies of charged states, and of those with a shallow or localised carrier."]}, "run_times": {"this_property": ["Our DFT code, r²SCAN single point (20 atoms, 48 k-points): 13 s on 4 vCPUs (AMD EPYC).", "Our DFT code, HSE06 single point with band energies (20 atoms, 3×3×3 k-mesh, bands at 2 k-points): 47 s on 16 vCPUs (AMD EPYC).", "Our DFT code, r²SCAN single point with band energies (20 atoms, 100 k-points, bands at 4 k-points): 10 s on 16 vCPUs (AMD EPYC).", "Our DFT code, r²SCAN DFPT Γ-point phonons, permittivity and Born charges with their ground state (20 atoms, 48 k-points, further k-points of its own for the field's response): 53 s on 16 vCPUs (AMD EPYC).", "pydefect, finite-size charge corrections, 15 runs: 2 to 6 s each on 4 vCPUs, summing to 44 s.", "Its runs, timed or not, include those on the perfect crystal, and any on an element, but not those behind its hull of competing phases."]}}